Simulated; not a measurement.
{"formula": "MoO2F", "space_group": "Cm", "property": "altermagnetism and spin splitting", "method": {"name": "r²SCAN+U (U = 2.7 eV on Mo)", "program": "dft", "known_error": "Its classing of a given order agreed with a second analysis for all 137 antiferromagnets in our tests, so it is as sure as the calculated order and structure."}, "notes": ["These values belong to the calculated collinear order, which may well not be the real one, and another order would have others.", "The remaining notes are on the crystal's structure and ground state.", "r²SCAN+U can choose the wrong magnetic order, or give one to a crystal that really has none.", "With a U, an order of the d orbitals can distort a crystal far more than it really does."], "caution": "The crystal's structure or ground state is in some doubt; see the notes after the results.", "values": {"is_altermagnet": false, "largest_spin_moment_within_a_sphere_μB": 0.78}, "structure": {"cell": {"a": 7.854, "b": 7.507, "c": 5.557, "beta": 134.85}, "sites": [["Mo", "2a", 0, 0, 0], ["Mo", "2a", 0.4994, 0, 0.9425], ["O", "2a", 0.2462, 0, 0.4909], ["O", "2a", 0.7399, 0, 0.9691], ["O", "4b", 0.4997, 0.25, 0.9775], ["F", "2a", 0.2679, 0, 0.0083], ["F", "2a", 0.7511, 0, 0.4737]], "relaxed_in": "r²SCAN+U (U = 2.7 eV on Mo)", "starting_structure": "a calculated one from the Alexandria database"}, "ground_state": {"method": "r²SCAN+U", "program": "dft", "energy_above_hull_meV_per_atom": 3, "magnetic_order": "antiferromagnetic"}, "notes_on_the_results": {"notes": ["In the calculated order, spins are opposed in half of the Mo1–Mo1 pairs at 5.44 Å and in all at 5.56 Å. An element's sites are numbered as they come in the structure. The real crystal's pattern can be another.", "It isn't an altermagnet, since a translation takes one spin's atoms to the other's, which makes the two spins' bands the same at every k-point. None of the orders that were searched is one.", "The remaining notes are on the crystal's structure and ground state.", "The crystal's relaxation began in space group Ima2 with 8 atoms in the primitive cell, and didn't keep that symmetry.", "Against the structure on which the magnetic orders were first compared, the lowest one's relaxation shifts atoms by up to 0.11 Å.", "The crystal comes out as a metal with its U, which suits insulators: a U favours moments, and an order of charges or orbitals that would open a gap can be missed."]}}